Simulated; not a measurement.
{"title": "AsH₂C(CH₃)₃(g) → AsH₂* + C(CH₃)₃*, at two bonded surface atoms (bare Ga and bare Sb) on GaSb(110)", "sort": "dissociative adsorption", "process": "epitaxy on GaSb from the vapour, or its doping, pretreatment or contamination", "equation": "AsH₂C(CH₃)₃(g) → AsH₂* + C(CH₃)₃*", "surface": "GaSb(110): unreconstructed, and the face of cleavage rather than the usual one of growth. It is clean. The site is two bonded surface atoms (Ga and Sb), which are bare. In the equation, * marks a group on the surface.", "molecules": ["tert-butylarsine"], "series": [{"series": "dissociative adsorption, as the reaction changes (crystal: GaSb; face: (110); cover of the other sites: none; at two bonded surface atoms (bare Ga and bare Sb))", "what_changes": "the reaction", "here": "AsH₂C(CH₃)₃(g) → AsH₂* + C(CH₃)₃*"}, {"series": "dissociative adsorption, as the crystal changes (reaction: AsH₂C(CH₃)₃(g) → AsH₂* + C(CH₃)₃*; face: (110); cover of the other sites: none; site: two bonded surface atoms)", "what_changes": "the crystal", "here": "GaSb, at two bonded surface atoms (bare Ga and bare Sb)"}], "method": {"slab": "The slab has 5 atomic layers, and was built at the bulk's r²SCAN+rVV10 lattice constants. Its lowest layer is held, as is the underside's ending of H. The top's reconstruction and cover were chosen, and weren't tested against others. For this record DFT relaxed all but the 24 held atoms of the slab's 72 (Ga₃₀Sb₃₀H₁₂), in a periodic cell of 12.95 by 12.21 Å at 90° (1.58 nm²) that is 30 Å high.", "dft": "Plane-wave PAW DFT in our DFT code, with a cutoff of 510 eV (around which the plane waves fade out), a 2×2 mesh of k-points shifted from Γ by 0.5 and 0.5 of a step, Gaussian smearing of 0.02 eV and a dipole correction. Each gas is one molecule in a box, at the same cutoff. Structures were converged on r²SCAN+rVV10's own forces, to 0.03 eV/Å unless a doubt says otherwise, by our optimiser, in which a learned potential only chooses the next point. Each energy is then a single point with a search for lower electronic states, magnetic ones included. The values in HSE06-D3(BJ), rev-vdW-DF2, RPBE and ωB97M-V are such single points on r²SCAN+rVV10's structures, and not those methods' own minima or saddles. RPBE has no dispersion term, so can put a state that dispersion binds, as it does a large adsorbed molecule, far too high.", "search": "Paths were searched with the potential PET-MAD (PET-MAD-S 1.6, learned from r²SCAN without spin), with D3(BJ) added. From 2 choices of reacting atoms it relaxed 297 poses with the bonds half made, tried to climb from 35 of them to saddles, and drove the bonds from 30 other starts, and found 4 paths, repeats included. The choices were of these sorts: AsH₂ goes to the Ga atom and C(CH₃)₃ to the Sb atom; AsH₂ goes to the Sb atom and C(CH₃)₃ to the Ga atom. 3 of the lowest paths were then tried in DFT. A path, or another reaction altogether, may exist.", "warnings": "The optimiser's points go through the program's interface for dynamics, which can warn of a trajectory's energy whenever the search jumps to an unrelated structure. A real change of electronic state at a given structure shows against its single point, and is then listed as a doubt."}, "known_errors": ["This sort of step missed our check against measurements. Against 3 measured activation energies of hydrides' and HCl's sticking on Si(001) and Ge(001), with zero-point terms added and the lowest of our mechanisms for each, r²SCAN+rVV10 was off by 0.33 eV on average (98% of their mean size), and too low in each. On the same structures the error was 0.26 eV (77%) in HSE06-D3(BJ), 0.21 eV (62%) in rev-vdW-DF2, 0.19 eV (57%) in RPBE. An apparent activation energy of sticking is only a rough measure of the saddle's energy from the gas.", "In 94 random steps of this kind, a second search with two to four times the tries found a path more than 0.1 eV lower, or one with no barrier, in 6, where barriers averaged 1.0 eV. Six slower ones hadn't ended, and neither search can find a mechanism that wasn't among its routes.", "On our structures, mostly of non-metals, VASP's single points repeated 133 of r²SCAN+rVV10's barriers to 0.008 eV on average (1% of their mean size), and 159 reaction energies to 0.012 eV (1%). A finer k-mesh moved such values by under 0.01 eV on average (under 1%), and by 0.17 eV at most.", "Energies are electronic ones, extrapolated to no smearing, with no zero-point, thermal or entropy terms and no spin–orbit coupling. They hold for this slab and coverage, and the slab's size wasn't varied for this case."], "reacting_bonds": {"where_the_product's_search_began": "AsH₂ goes to the Ga atom and C(CH₃)₃ to the Sb atom", "bonds_to_form": ["As73–Ga8", "C74–Sb4"], "bonds_to_break": ["As73–C74"]}, "outcome": "No path for this step was found, so the barrier is unknown. One search ended thus: “It reacted in another way first.” The product is the lowest that a separate search with the potential found, relaxed by DFT.", "values": [{"quantity": "barrier", "definition": "No path was found.", "eV": null}, {"quantity": "adsorption energy", "definition": "The energy of the adsorbed complex less that of the reactants apart. It's negative where the gas binds, before it reacts. Only places near the reacting sites were searched.", "eV": {"r²SCAN+rVV10": -0.98, "HSE06-D3(BJ)": -1.25, "rev-vdW-DF2": -0.77, "RPBE": -0.05, "ωB97M-V": -1.04}, "agreement": "The slab's 4 methods with dispersion agree on the sign, and span 0.48 eV, or 49% of r²SCAN+rVV10's value. RPBE, without dispersion, has the same sign as r²SCAN+rVV10."}, {"quantity": "reaction energy", "definition": "The energy of the surface after the step less that of the reactants apart. It's negative where the step releases energy.", "eV": {"r²SCAN+rVV10": -0.97, "HSE06-D3(BJ)": -1.29, "rev-vdW-DF2": -0.76, "RPBE": 0.25, "ωB97M-V": -1.09}, "agreement": "The slab's 4 methods with dispersion agree on the sign, and span 0.53 eV, or 55% of r²SCAN+rVV10's value. RPBE, without dispersion, has the opposite sign to r²SCAN+rVV10."}], "states": {"about": "All of these are r²SCAN+rVV10's, unless a key names another method. An atom's number is its place in the cell, and a bonded neighbour is any atom within about 1.3 times the sum of the covalent radii, which at a saddle can be a mere contact. Energies count from the surface before the step, with any arriving gas far away. Stiff vibrations are the harmonic ones above 1300 cm⁻¹, of the atoms around the reacting bonds alone. A slab's gap and edges are those of the whole thin slab at its k-points, surface states and underside included, so they aren't the material's own. Those points omit Γ, so they can overstate even the slab's gap, and serve only to compare states. Where a molecule has no bound empty level, its LUMO is a state of its box. The dipole is the whole cell's, and is positive where its positive end is on top.", "in_order": [{"state": "the surface before the step", "is": "a minimum", "bonded_neighbours_Å": {"Sb4": "Ga7 2.63, Ga8 2.63, Ga16 2.67", "Ga8": "Sb20 2.61, Sb5 2.63, Sb4 2.63"}, "bader_charges_e": {"Sb4": -0.29, "Ga8": 0.33}, "gap_eV": {"r²SCAN+rVV10": 1.35, "HSE06-D3(BJ)": 1.69}, "band_edges_from_the_vacuum_eV": {"r²SCAN+rVV10": {"highest_filled": -5.06, "lowest_empty": -3.72}, "HSE06-D3(BJ)": {"highest_filled": -5.2, "lowest_empty": -3.51}}, "dipole_e_Å": 0.03}, {"state": "the arriving gas", "is": "a molecule of AsC₄H₁₁", "lengths_Å": {"As73–C74": 2.01}, "stiff_vibrations_per_cm": [2159, 2173], "bonded_neighbours_Å": {"As73": "H88 1.52, H87 1.52, C74 2.01", "C74": "C79 1.52, C83 1.53, C75 1.53, As73 2.01"}, "bader_charges_e": {"As73": 0.73, "C74": -0.19}, "homo_lumo_gap_eV": {"r²SCAN+rVV10": 5.76, "HSE06-D3(BJ)": 5.99}}, {"state": "the adsorbed complex", "is": "a minimum off the path, the lowest that was found with the gas whole, which may lie at another site", "energy_eV": -0.98, "lengths_Å": {"As73–C74": 1.99, "As73–Ga8": 2.58, "H88–Sb11": 3.02}, "stiff_vibrations_per_cm": [2197, 2227], "bonded_neighbours_Å": {"Ga8": "As73 2.58, Sb20 2.64, Sb4 2.66, Sb5 2.66", "Sb11": "Ga3 2.62, Ga2 2.63, Ga23 2.68", "As73": "H88 1.51, H87 1.51, C74 1.99, Ga8 2.58", "C74": "C79 1.52, C83 1.52, C75 1.52, As73 1.99", "H88": "As73 1.51"}, "bader_charges_e": {"Ga8": 0.38, "Sb11": -0.35, "As73": 0.69, "C74": -0.19, "H88": -0.21, "sum over the atoms from the gas": 0.15}, "gap_eV": {"r²SCAN+rVV10": 1.35, "HSE06-D3(BJ)": 1.7}, "dipole_e_Å": 0.64}, {"state": "the surface after the step", "is": "a minimum", "energy_eV": -0.97, "lengths_Å": {"As73–Ga8": 2.46, "C74–Sb4": 2.24, "As73–C74": 4.73}, "stiff_vibrations_per_cm": [2132, 2171], "bonded_neighbours_Å": {"Sb4": "C74 2.24, Ga7 2.63, Ga16 2.66, Ga8 2.71", "Ga8": "As73 2.46, Sb20 2.65, Sb5 2.66, Sb4 2.71", "As73": "H88 1.52, H87 1.53, Ga8 2.46", "C74": "C79 1.52, C83 1.52, C75 1.52, Sb4 2.24"}, "bader_charges_e": {"Sb4": 0.05, "Ga8": 0.44, "As73": 0.27, "C74": -0.21, "sum over the atoms from the gas": -0.48}, "gap_eV": {"r²SCAN+rVV10": 1.34, "HSE06-D3(BJ)": 1.7}, "band_edges_from_the_vacuum_eV": {"r²SCAN+rVV10": {"highest_filled": -4.87, "lowest_empty": -3.53}, "HSE06-D3(BJ)": {"highest_filled": -5.03, "lowest_empty": -3.33}}, "dipole_e_Å": 0.19}]}, "structures": {"about": "Positions in Å of the reacting groups and the atoms that hold them, with the vacuum along +z. The slab is periodic in its plane, so two bonded atoms may be printed a cell apart. The minima and saddles are r²SCAN+rVV10's.", "the surface before the step": "Sb4 2.16 4.27 16.28; Sb5 6.48 4.27 16.28; Ga7 0.00 5.57 15.53; Ga8 4.32 5.57 15.53; Ga16 2.16 3.00 13.93; Sb20 4.32 7.57 13.85", "the surface after the step": "Sb4 2.21 4.57 15.95; Sb5 6.47 4.29 16.31; Ga7 -0.16 5.64 15.53; Ga8 4.48 6.04 16.11; Ga16 2.16 2.93 13.86; Sb20 4.33 7.50 13.90; As73 4.33 7.44 18.13; C74 2.01 3.33 17.81; C75 1.37 4.21 18.88; H76 1.30 3.64 19.81; H77 1.96 5.11 19.08; H78 0.36 4.51 18.61; C79 1.15 2.11 17.52; H80 1.05 1.52 18.44; H81 0.15 2.38 17.19; H82 1.62 1.47 16.77; C83 3.41 2.91 18.22; H84 3.34 2.29 19.13; H85 3.91 2.31 17.45; H86 4.05 3.76 18.46; H87 4.54 6.22 19.03; H88 2.82 7.30 18.23"}, "run_times": ["relaxations with the learned potential PET-MAD and D3(BJ) (72 atoms): 19 s on 8 vCPUs (AMD EPYC).", "search for the step's paths with the learned potential PET-MAD and D3(BJ), 2 runs (88 atoms): 3,118 to 5,990 s each on 16 vCPUs (AMD EPYC).", "r²SCAN+rVV10 relaxation in our DFT code, with the learned potential PET-MAD choosing the steps, 6 runs (72 to 88 atoms): 72 to 389 s each on 16 vCPUs (AMD EPYC, Intel Xeon).", "r²SCAN+rVV10 single point in our DFT code, with a search for lower electronic states, 6 runs (72 to 88 atoms): 147 to 578 s each on 16 vCPUs (AMD EPYC, AMD EPYC 9755, Intel Xeon).", "r²SCAN+rVV10 relaxation of a molecule in our DFT code, with the learned potential PET-MAD choosing the steps (16 atoms): 36 s on 8 vCPUs (AMD EPYC).", "r²SCAN+rVV10 single point of a molecule in our DFT code, with a search for lower electronic states (16 atoms): 24 s on 8 vCPUs (AMD EPYC).", "r²SCAN+rVV10 search for saddles and their ends in our DFT code, with the learned potential PET-MAD choosing the steps, 2 runs (88 atoms): 6,496 to 13,999 s each on 16 vCPUs (Intel Xeon).", "search for the lowest product with the learned potential PET-MAD and D3(BJ) (88 atoms): 453 s on 16 vCPUs (AMD EPYC).", "rev-vdW-DF2 single point of a molecule in our DFT code, with a search for lower electronic states (16 atoms): 18 s on 8 vCPUs (AMD EPYC).", "RPBE single point of a molecule in our DFT code, with a search for lower electronic states (16 atoms): 15 s on 8 vCPUs (AMD EPYC).", "HSE06-D3(BJ) single point of a molecule in our DFT code, with a search for lower electronic states (16 atoms): 27 s on 8 vCPUs (AMD EPYC).", "ωB97M-V single point of a molecule in our DFT code, with a search for lower electronic states (16 atoms): 60 s on 8 vCPUs (AMD EPYC).", "rev-vdW-DF2 single point in our DFT code, with a search for lower electronic states, 4 runs (72 to 88 atoms): 83 to 373 s each on 16 vCPUs (AMD EPYC, AMD EPYC 9755, Intel Xeon).", "RPBE single point in our DFT code, with a search for lower electronic states, 4 runs (72 to 88 atoms): 77 to 199 s each on 16 vCPUs (AMD EPYC, AMD EPYC 9755, Intel Xeon).", "HSE06-D3(BJ) single point in our DFT code, with a search for lower electronic states, 2 runs (72 to 88 atoms): 1,470 to 1,546 s each on 16 vCPUs (AMD EPYC 9755, Intel Xeon).", "a run of our DFT code that needed more memory, 2 runs (72 to 88 atoms): 1,702 to 3,243 s each on 16 vCPUs (Intel Xeon, Intel Xeon Platinum 8259CL).", "ωB97M-V single point in our DFT code, with a search for lower electronic states, 4 runs (72 to 88 atoms): 88 to 100 s each on one H100.", "r²SCAN+rVV10 force constants by finite differences in our DFT code, 4 runs (72 to 88 atoms): 582 to 3,324 s each on 16 vCPUs (AMD EPYC, AMD EPYC 9755, Intel Xeon, Intel Xeon 6975P-C).", "r²SCAN+rVV10 force constants by finite differences in our DFT code (16 atoms): 247 s on 8 vCPUs (Intel Xeon).", "HSE06-D3(BJ) single point in our DFT code, with a search for lower electronic states, 2 runs (88 atoms): 28 to 32 s each on one H100."]}